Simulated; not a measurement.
{"formula": "In3AlAs4", "space_group": "P-43m", "property": "a dopant's or impurity's charge states, levels and formation energy", "of": {"defect": "Cd on Al's site"}, "series": ["Guests on Al's site in In3AlAs4 (P-43m)", "Cd on Al's site in different crystals"], "results": {"r²SCAN+rVV10": {"method": {"name": "r²SCAN+rVV10 supercell at one k-point, searched from several starting structures in PBEsol, corrected for its size, and set against HSE06's band edges, with the energies of the states that are stable or nearly so from a larger supercell of 96 atoms at four k-points", "program": "VASP 6.6.1 for the supercells and the alignment of the band edges, and our DFT code for the host's permittivities, gap in HSE06 and competing phases, with our own scripts for the search, the relaxations and the size correction", "known_error": "As it's run here, 23 levels of single acceptors were 0.20 eV from measured ones on average, or 48% of their mean depth, and mostly too deep. It gave no value for 1 more, which may be the harder ones. The tests of the method as it's run here weren't blind: the calculation, and our rules for which values count, were refined after results on those cases had been seen, though nothing was fitted to them. With earlier builds and no larger supercell, a blind test missed our pass mark on 15 acceptors, whose depths were 0.20 eV from measured ones on average (75% of the mean depth), and mostly too large. Formation energies were checked only for 8 interstitial 3d metals in Si, and were 0.43 eV (16%) from measured ones on average, and mostly too low.", "formation_energies": "They are VASP's, all lowered by 0.01 eV, which is our DFT code's difference from it on single points at a charge of −1, each with its own elements. That is because VASP's PAW files here are lighter."}, "values": {"host_band_gap_in_HSE06_eV": 1.04, "stable_charges": [0, -1], "transition_levels": [{"charges": "0/-1", "rests_on": "a hydrogen-like model with r²SCAN's band mass", "above_valence_band_eV": 0.04, "below_conduction_band_eV": 0.99, "kind": "shallow acceptor"}], "formation_energy_with_fermi_level_at_valence_band_top_eV": {"0": 0.82, "-1": 0.86}, "formation_energy_with_fermi_level_in_mid_gap_eV": 0.34, "growth_for_these_energies": {"favours_the_defect": "most", "chemical_potentials_from_elements_at_0_K_eV": {"Cd": -0.17, "Al": -1.1}, "in_equilibrium_with": ["the phases into which the crystal would decompose, in its place", "solid CdAs from the Materials Project", "solid AlAs from the Materials Project"]}}, "bader_charges": {"method": "Bader's partition of r²SCAN+rVV10's density in our DFT code, on VASP's structures and spins, in units of e. They are usually much smaller than formal charges.", "by_the_cell's_charge": {"−1": {"guest": 0.54, "atom_that_it_replaces": 2.08, "nearest_neighbours": [{"element": "As", "count": 4, "mean_charge": -0.83, "in_the_perfect_crystal": -1.15}]}}}, "second_code": {"method": "Our DFT code repeated the stable states in r²SCAN+rVV10 as single points on VASP's structures and spins, with its own PAW files and its own energies of the elements. It then searched each for a lower electronic state, with the spin free and the atoms held. The structures, the band edges, any change in a larger supercell and any hydrogen-like estimate are taken from the first calculation, so those aren't checked.", "formation_energy_from_the_elements_in_mid_gap": {"VASP_eV": 1.28, "dft_eV": 1.27, "difference_as_percent": -0.9}, "search_by_charge": {"−1": "It found no state more than 0.05 eV lower."}}}, "HSE06": {"method": {"name": "HSE06 supercell at one k-point, with the atoms relaxed from where r²SCAN+rVV10 left them after a search in PBEsol, and corrected for its size, with r²SCAN+rVV10's changes of energy in a larger supercell of 96 atoms at four k-points", "program": "Our DFT code, after the semilocal runs in VASP 6.6.1, with our own scripts for the search, the relaxations and the size correction", "known_error": "As it's run here, 22 levels of single acceptors were 0.12 eV from measured ones on average, or 29% of their mean depth. It gave no value for 2 more, which may be the harder ones. The tests of the method as it's run here weren't blind: the calculation, and our rules for which values count, were refined after results on those cases had been seen, though nothing was fitted to them."}, "values": {"host_band_gap_eV": 1.04, "stable_charges": [0, -1], "transition_levels": [{"charges": "0/-1", "rests_on": "a hydrogen-like model with r²SCAN's band mass", "above_valence_band_eV": 0.04, "below_conduction_band_eV": 0.99, "kind": "shallow acceptor"}]}}, "DD-RSH-CAM": {"method": {"name": "DD-RSH-CAM supercell at one k-point, with the atoms relaxed from where r²SCAN+rVV10 left them after a search in PBEsol, and corrected for its size, with r²SCAN+rVV10's changes of energy in a larger supercell of 96 atoms at four k-points", "program": "Our DFT code, after the semilocal runs in VASP 6.6.1, with our own scripts for the search, the relaxations and the size correction", "known_error": "As it's run here, 20 levels of single acceptors were 0.53 eV from measured ones on average, or 122% of their mean depth, and mostly too deep. We count that as a miss. It gave no value for 4 more, which may be the harder ones. The tests of the method as it's run here weren't blind: the calculation, and our rules for which values count, were refined after results on those cases had been seen, though nothing was fitted to them."}, "values": {"host_band_gap_eV": 1.15, "stable_charges": [0, -1], "transition_levels": [{"charges": "0/-1", "rests_on": "a hydrogen-like model with r²SCAN's band mass", "above_valence_band_eV": 0.04, "below_conduction_band_eV": 1.11, "kind": "shallow acceptor"}]}}}, "agreement": "The functionals r²SCAN+rVV10, HSE06 and DD-RSH-CAM agree that this defect can turn negative (an acceptor level), and that it is stable at a charge of 0 and −1. A level counts here however deep it is, and needn't dope the crystal. The one level that can be compared is (0/−1): r²SCAN+rVV10, HSE06 and DD-RSH-CAM make it shallow by the same hydrogen-like model, and differ by 1% of the gap. These results aren't independent: the hybrids start from r²SCAN+rVV10's structures and spins, or from each other's, and try no other charge, and r²SCAN+rVV10 takes HSE06's band edges.", "formation_energy_from_the_elements_in_mid_gap": {"about": "The guest comes from its element at 0 K, and any atom that it replaces returns to its own, so no compound limits their chemical potentials. The Fermi level is in the middle of HSE06's gap, and each method has its own lowest charge there. The elements have r²SCAN's structures and magnetic orders in each method, but for weak moments and moves worth under 0.05 eV, and any change that r²SCAN found in a larger supercell is added in each. Unless it's noted otherwise, the r²SCAN and rev-vdW-DF2 values are VASP's, shifted by our DFT code's difference from it on single points in r²SCAN. The HSE06 value comes from the same code and supercells as its levels, with no dispersion forces. The rev-vdW-DF2 value comes from single points in VASP on r²SCAN's structures and spins, at each charge within 0.5 eV of the lowest in r²SCAN. HSE06's and rev-vdW-DF2's formation energies haven't been checked against measurements.", "r²SCAN+rVV10": {"program": "VASP, shifted towards our DFT code", "charge": -1, "energy_eV": 1.27}, "HSE06": {"program": "our DFT code", "charge": -1, "energy_eV": 1.34, "by_charge_with_fermi_level_at_valence_band_top_eV": {"−1": 1.86}}, "rev-vdW-DF2": {"program": "VASP, shifted towards our DFT code", "charge": -1, "energy_eV": 1.36}, "agreement": {"on_the_sign": "they agree", "spread_eV": 0.09, "spread_as_percent_of_the_mean_size": 7}}, "explaining_quantities": {"about": "These are for the first supercell, and the charges that came out stable, except those whose energy is only an estimate. Each functional relaxes from the last one's structure, and stops once it's predicted to gain under 8 meV more (16 in r²SCAN, after its first step), so distances may be a few hundredths of an Å off its own minimum, or still the last one's. One k-point can split bonds that should be equal, by as much as 6% for a soft centre in a narrow gap, and so a splitting of that size doesn't show a real distortion. A guest's move off its site may be false too. Orbitals are Kohn–Sham ones at the supercell's one k-point, which misses the band edges, and count from that functional's own valence-band top with no correction for the cell's charge, so they aren't transition levels. The nearest atoms needn't all be bonded.", "host_band_edges_on_r²SCAN+rVV10's_structure_with_the_mean_potentials_aligned": {"r²SCAN+rVV10": {"valence_band_top_eV": 0.0, "conduction_band_bottom_eV": 0.74}, "HSE06": {"valence_band_top_eV": -0.17, "conduction_band_bottom_eV": 0.87}}, "host_static_permittivity_in_r²SCAN_principal_values": [13.6, 13.6, 13.6], "r²SCAN+rVV10": {"moments_and_shares": "within VASP's atomic spheres", "nearest_atoms_of_the_replaced_atom_Å": {"As": [2.48, 2.48, 2.48, 2.48]}, "by_charge": {"-1": {"no_atom_moved_in_this_functional": true, "nearest_atoms_Å": {"As": [2.6, 2.6, 2.61, 2.61]}, "guest_off_its_site_Å": 0.02, "largest_move_of_a_host_atom_Å": 0.14, "the_cell's_moment_μB": 0, "highest_filled_orbital": {"eV": -0.31, "percent_on_the_guest": 4}, "lowest_empty_orbital": {"eV": 2.1, "percent_on_the_guest": 0}}}}, "HSE06": {"moments_and_shares": "Hirshfeld's and Voronoi's, in our DFT code", "nearest_atoms_of_the_replaced_atom_Å": {"As": [2.48, 2.48, 2.48, 2.48]}, "by_charge": {"-1": {"nearest_atoms_Å": {"As": [2.62, 2.62, 2.63, 2.63]}, "guest_off_its_site_Å": 0.01, "largest_move_of_a_host_atom_Å": 0.15, "the_cell's_moment_μB": 0, "highest_filled_orbital": {"eV": -0.36, "percent_on_the_guest": 4}, "lowest_empty_orbital": {"eV": 2.47, "percent_on_the_guest": 0}}}}, "DD-RSH-CAM": {"moments_and_shares": "Hirshfeld's and Voronoi's, in our DFT code", "nearest_atoms_of_the_replaced_atom_Å": {"As": [2.48, 2.48, 2.48, 2.48]}, "by_charge": {"-1": {"nearest_atoms_Å": {"As": [2.63, 2.63, 2.63, 2.63]}, "guest_off_its_site_Å": 0.01, "largest_move_of_a_host_atom_Å": 0.16, "the_cell's_moment_μB": 0, "highest_filled_orbital": {"eV": -0.35, "percent_on_the_guest": 4}, "lowest_empty_orbital": {"eV": 2.51, "percent_on_the_guest": 0}}}}}, "structure": {"host": {"relaxed_in": "r²SCAN+rVV10", "relaxed_by": "our DFT code", "cell": {"a": 5.973}, "sites": [["In", "3c", 0, 0.5, 0.5], ["Al", "1a", 0, 0, 0], ["As", "4e", 0.2392, 0.2392, 0.2392]], "starting_structure": "an ordered model of a disordered alloy, made by putting other elements into a structure from the Materials Project or the Crystallography Open Database and relaxing it with the learned potential PET-OMat"}, "defect_in_r²SCAN+rVV10": {"supercell_vectors_Å": [[-5.973, -5.973, 5.973], [-5.973, 5.973, 5.973], [-5.973, 0.0, -11.945]], "the_16_nearest_atoms_from_the_guest_by_charge_Å": {"-1": [["As", -1.51, -1.51, 1.48], ["As", 1.49, -1.5, -1.51], ["As", 1.5, 1.52, 1.49], ["As", -1.49, 1.51, -1.52], ["In", -3.01, -0.02, 2.97], ["In", 3.0, 0.05, 3.0], ["In", 3.01, -0.02, -3.01], ["In", -0.04, -3.01, 3.0], ["In", 0.03, 3.03, 2.99], ["In", 3.0, 3.02, 0.01], ["In", 3.01, -3.02, -0.05], ["In", -3.0, 3.02, -0.05], ["In", -3.0, 0.05, -3.03], ["In", -3.02, -3.02, 0.01], ["In", 0.04, -3.01, -3.03], ["In", -0.03, 3.03, -3.02]]}}}, "notes": {"on all the methods": ["Charges from +1 to −1 were calculated, in a supercell of 48 atoms whose images lie 10.3 Å apart. There, at one mean-value k-point, away from Γ, VASP relaxed twelve defect structures with PBEsol, and then, with r²SCAN+rVV10, the best at each charge that the defect held. A relaxation stops, often at its first step in the second functional, once it is predicted to gain under 4 meV more in the first or 8 meV in the second (16 after its first step), and that gain is counted. One that runs out of steps may have up to 50 meV left. The size correction (after Kumagai and Oba) uses a static permittivity of 13.6. Of the structures in PBEsol, 4 began from random distortions, at a charge of −1. Where PBEsol left other forms near the best there, the lowest few were relaxed in r²SCAN+rVV10 too. That stage found no clearly lower state that is counted.", "Only the nearest neighbours are listed, so longer bonds may be left out.", "Every value leaves out spin–orbit coupling, which in r²SCAN+rVV10 narrows the host's gap by 0.10 eV (14%).", "The host was relaxed with its symmetry kept. On a coarser k-mesh that both codes took, VASP's gap with the supercell's PAW files differs from our DFT code's in HSE06 by −0.013 eV (−1.3%), and in DD-RSH-CAM by −0.074 eV (−6.4%). The conduction-band bottom is set by our DFT code's gap, so depths below it from VASP's cells would change by as much against VASP's own.", "DD-RSH-CAM's share of exact exchange comes from the electronic permittivity in r²SCAN, and wasn't made self-consistent. Fitted to the screening in the random-phase approximation on r²SCAN's bands, its inverse range is 1.17 Å⁻¹.", "The search can still miss a lower structure. In 91 settled defects of a random sample, twelve further random starting structures at each charge that they held lowered the least energy at some Fermi level by over 0.1 eV in 11, in r²SCAN's first supercell. The median of those falls was 0.4 eV (17% of the gap), and the largest 1.9 eV. Counting unstable charges too, 27 of 424 states fell by over 0.1 eV. This record's values include no such further random structures.", "To scale any error here, 0.1 eV is 9.6% of this crystal's gap in HSE06. The tests and other runs of ours that the methods' notes cite mostly used earlier builds of the programs."], "on r²SCAN+rVV10": ["Aligned by the mean electrostatic potential, HSE06's valence-band top lies 0.17 eV below r²SCAN+rVV10's, and its conduction-band bottom 0.13 eV above r²SCAN+rVV10's, whose gap is 0.74 eV with the supercell's settings. Unless it is said below, a deep level stays put while those edges move, so its depth changes by that edge's shift.", "With r²SCAN+rVV10, VASP also relaxed the states that are stable or nearly so in a larger supercell, of 96 atoms whose images lie 14.6 Å apart, and corrected them likewise. That changed their energies by +0.03 eV at −1. In that cell they and the perfect crystal were last relaxed with four k-points in place of one, which by itself changed their energies by up to 0.01 eV. The results include those changes, while the structures are the first cell's. Any other charge takes the change of the nearest one that was repeated. Counting from the valence-band top, the first cell alone gave (0/−1) shallow, about 0.043 eV from the valence-band top by a hydrogen-like model.", "The level (0/−1) is shallow: no deeper state of its hole was found by a search that began in PBEsol, and a hydrogen-like model with a calculated band mass of 0.59 free-electron masses binds it by roughly 0.043 eV.", "At a charge of −1, it has 4 As at 2.60 Å, where Al had 4 As at 2.47 Å.", "These energies put the crystal 8 meV per atom above its competing phases of other formulas, which is within the functional's error, so it is taken as level with them, which narrows the chemical potentials' range or fixes them.", "With the Fermi level less than 0.18 eV below the conduction-band bottom its energy is below zero, so it would form until it had pushed the Fermi level back.", "The chemical potentials rest on energies at 0 K in r²SCAN+rVV10, by our DFT code, of the elements, the host and any competing phases, each relaxed within its symmetry and searched for lower magnetic states in small cells. Those phases were picked from lists of known and predicted crystals by earlier calculations and learned potentials' estimates, so one may have been missed. Unmeasured cells that seem to be only the host with a little of the guest weren't counted.", "The formation energy depends only on the difference between the two chemical potentials, and other pairs may give the same."], "on HSE06": ["Our DFT code then relaxed the perfect cell and two of the defect's structures in HSE06, on the same lattice but without dispersion forces. The perfect cell's atoms hardly moved. The valence-band top and the gap of 1.04 eV are HSE06's by our DFT code for the crystal's own cell, whose atoms were relaxed likewise, but on a k-mesh and with its symmetry kept. That hardly changed the gap.", "At each structure's end our DFT code searched for a lower electronic state, with the net spin free. The atoms were held in that search, so it can miss a state that is lower only once they have moved. For the states that count it found none more than 0.03 eV lower.", "With r²SCAN+rVV10, VASP also relaxed the states that are stable or nearly so in a larger supercell, of 96 atoms whose images lie 14.6 Å apart, and corrected them likewise. That changed their energies by +0.03 eV at −1. In that cell they and the perfect crystal were last relaxed with four k-points in place of one, which by itself changed their energies by up to 0.01 eV. HSE06 wasn't run in that cell, and its energies at those charges are given the same changes. Any other charge takes the change of the nearest one that was repeated.", "As the Fermi level rises through the gap, the defect's charge goes from 0 to −1. (0/−1) is shallow: no deeper state of its hole was found, and a hydrogen-like model with a calculated band mass of 0.59 free-electron masses binds it by roughly 0.043 eV. No positive state was found to be stable in the gap.", "Counting from the valence-band top, the study from r²SCAN+rVV10's energies, in the same gap, has (0/−1) shallow, about 0.043 eV from the valence-band top by a hydrogen-like model.", "At a charge of −1, it has 4 As at 2.62 Å, where Al had 4 As at 2.47 Å.", "In HSE06 some of the charge is in a band at a charge of 0, so that state is left out.", "The defect's own relaxation in HSE06 gained 0.01 eV at −1.", "These further numbers aren't settled. A state at a charge of 0 isn't counted, since some of the charge is in a band. If it is counted, then by HSE06's own states, at 0 and −1, (0/−1) lies 0.15 eV inside the valence band. The energy of so spread a hole depends on the cell. At its one k-point, the perfect crystal's highest filled level lies 0.51 eV below the valence-band top, and the hole gains up to 0.10 eV by exchange with itself.", "A shallow level's depth isn't the hybrid's own, since the model takes the mass and permittivity that the study in r²SCAN used."], "on DD-RSH-CAM": ["Our DFT code then relaxed the perfect cell and two of the defect's structures in DD-RSH-CAM, on the same lattice but without dispersion forces. The perfect cell's atoms hardly moved. The valence-band top and the gap of 1.15 eV are DD-RSH-CAM's by our DFT code for the crystal's own cell, whose atoms were relaxed likewise, but on a k-mesh and with its symmetry kept. That hardly changed the gap. DD-RSH-CAM's share of exact exchange falls from 100% at short range to 9% at long range, which is the inverse of the crystal's electronic permittivity, and is half way between at 0.4 Å.", "At each structure's end our DFT code searched for a lower electronic state, with the net spin free. The atoms were held in that search, so it can miss a state that is lower only once they have moved. For the states that count it found none more than 0.03 eV lower.", "With r²SCAN+rVV10, VASP also relaxed the states that are stable or nearly so in a larger supercell, of 96 atoms whose images lie 14.6 Å apart, and corrected them likewise. That changed their energies by +0.03 eV at −1. In that cell they and the perfect crystal were last relaxed with four k-points in place of one, which by itself changed their energies by up to 0.01 eV. DD-RSH-CAM wasn't run in that cell, and its energies at those charges are given the same changes. Any other charge takes the change of the nearest one that was repeated.", "As the Fermi level rises through the gap, the defect's charge goes from 0 to −1. (0/−1) is shallow: no deeper state of its hole was found, and a hydrogen-like model with a calculated band mass of 0.59 free-electron masses binds it by roughly 0.043 eV. No positive state was found to be stable in the gap.", "Counting from the valence-band top, the study from r²SCAN+rVV10's energies, in HSE06's gap of 1.0 eV, has (0/−1) shallow, about 0.043 eV from the valence-band top by a hydrogen-like model.", "At a charge of −1, it has 4 As at 2.63 Å, where Al had 4 As at 2.47 Å.", "In DD-RSH-CAM some of the charge is in a band at a charge of 0, so that state is left out.", "The defect's own relaxation in DD-RSH-CAM gained 0.01 eV at −1.", "These further numbers aren't settled. A state at a charge of 0 isn't counted, since some of the charge is in a band. If it is counted, then by DD-RSH-CAM's own states, at 0 and −1, (0/−1) lies 0.09 eV inside the valence band. The energy of so spread a hole depends on the cell. At its one k-point, the perfect crystal's highest filled level lies 0.50 eV below the valence-band top, and the hole gains up to 0.16 eV by exchange with itself.", "A shallow level's depth isn't the hybrid's own, since the model takes the mass and permittivity that the study in r²SCAN used."]}, "run_times": ["HSE06 single point, with a search for lower states, in our DFT code (48 atoms): 138 s on 8 vCPUs (AMD EPYC).", "HSE06 relaxation, with a search for lower states, in our DFT code, 3 runs (48 atoms): 60 to 597 s each on 8 vCPUs (AMD EPYC, Intel Xeon).", "HSE06 band edges of the host in our DFT code (8 atoms): 7 s on 16 vCPUs (AMD EPYC).", "HSE06 relaxation of the host's own cell in our DFT code (8 atoms): 22 s on 8 vCPUs (Intel Xeon).", "HSE06 band edges of the host in our DFT code (8 atoms): 18 s on 8 vCPUs (AMD EPYC).", "DD-RSH-CAM single point, with a search for lower states, in our DFT code (48 atoms): 179 s on 8 vCPUs (AMD EPYC).", "DD-RSH-CAM relaxation, with a search for lower states, in our DFT code, 3 runs (48 atoms): 82 to 981 s each on 8 vCPUs (AMD EPYC, Intel Xeon).", "DD-RSH-CAM band edges of the host in our DFT code (8 atoms): 8 s on 16 vCPUs (AMD EPYC).", "DD-RSH-CAM relaxation of the host's own cell in our DFT code (8 atoms): 57 s on 8 vCPUs (Intel Xeon).", "DD-RSH-CAM band edges of the host in our DFT code (8 atoms): 63 s on 8 vCPUs (Intel Xeon).", "HSE06 single point of a reference in our DFT code, 2 runs (1 to 2 atoms): 11 to 17 s each on 8 vCPUs (AMD EPYC).", "r²SCAN+rVV10 single point, with a search for lower states, in our DFT code, 2 runs (48 atoms): 31 to 103 s each on 8 vCPUs (AMD EPYC, Intel Xeon).", "r²SCAN+rVV10 single point of a reference in our DFT code, 2 runs (1 to 2 atoms): 4 s each on 8 vCPUs (AMD EPYC)."]}